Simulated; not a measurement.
{"material": "amorphous Zr₆₄Ti₈Nb₆Te₂₂ oxide", "nominal_atomic_percent": {"Nb": 1.98, "O": 67.0, "Te": 7.26, "Ti": 2.64, "Zr": 21.12}, "how_its_cells_were_made": "The learned potential PET-MAD-S 1.6 cooled 6 melts of about 100 atoms (starting temperature 3400 to 3900 K) at 74 to 87 K/ps, with its pressure corrected to DFT's, to 45% of their starting temperature, and then to 300 K in a few ps. VASP, in r²SCAN+rVV10 without spin, then relaxed each glass's atoms and volume at 0 K. Springs kept the hot anions from pairing. So fast a quench leaves more disorder than a real glass has, and the composition may really crystallise or unmix.", "cells": 6, "density": {"method": "The volume that VASP's r²SCAN+rVV10 gave after the learned potential's quench.", "known_error": "It was 4% from the measured density (root mean square) in 45 oxide glasses and dense films.", "g_per_cm3": 5.29}, "thermal_conductivity": {"method": "Calculated by the harmonic theory of Allen and Feldman, in r²SCAN+rVV10 without spin, by our plane-wave PAW DFT code. That relaxed each cell's atoms again at its volume, to 0.003 eV/Å, and found its force constants by perturbation theory, at 500 eV and Γ. They were interpolated to 4×4×4 wavevectors, with the long-ranged forces of the Born charges. A mode's diffusivity sums its couplings to the others by the heat flux, and we gave that sum's delta function a Gaussian's standard deviation of 1.1 meV, which is four spacings of the lower half of the modes. The modes have Bose–Einstein statistics, and the structure is frozen at every temperature. Anharmonicity, the long free paths of sound waves, any electrons' heat and a film's interfaces are left out.", "known_error": "It usually reads low, and it failed its check on films. For about 55 bulk oxide glasses at room temperature, it gave a median 0.8 of the measured value, and 0.65 to 1.1 for eight in ten. About a quarter of those were measured as diffusivities, which we multiplied by our own heat capacities. For 19 oxide and nitride films the median was 0.8 too, but that range was 0.5 to 1.6, and it predicted the changes between one laboratory's films no better than assuming none. In–Zn and In–Ga–Zn oxides read 0.45 to 0.75, and no oxide of Hf or Zr could be checked. Other temperatures are nearly unchecked, and the cold values can be much lower still, as Si₃N₄'s was at 100 K.", "numerical_tests": "In tests on three to fourteen oxide cells each, other k-points, a higher cutoff or HSE06 moved the value at 300 K by under 2%. Twice the atoms moved Al₂O₃'s by 2%, and SiO₂'s by −1 ± 8%. VASP's force constants, with our own sum, agreed within 3% in two cells.", "at_300_k_w_per_m_k": 0.852, "its_standard_error_over_the_cells": 0.03, "by_cell_at_300_k_w_per_m_k": {"1": 0.857, "2": 0.747, "3": 0.835, "4": 0.853, "5": 0.942, "6": 0.875}, "thermal_diffusivity_at_300_k_mm2_per_s": 0.36, "by_temperature_w_per_m_k": {"100 K": 0.411, "150 K": 0.58, "200 K": 0.702, "250 K": 0.789, "300 K": 0.852, "400 K": 0.93, "500 K": 0.973, "600 K": 0.999}}, "minimum_thermal_conductivity": {"method": "Cahill and Pohl's formula, for comparison, with the speeds of sound from Voigt's averages of VASP's r²SCAN+rVV10 elastic constants. For those a learned potential proposed how the ions follow a strain.", "known_error": "For about 75 oxides and nitrides, the value at 300 K was a median 1.0 times the measured one, and 0.7 to 1.6 for eight in ten. Such cells' Young's moduli average about a fifth under the measured ones, so the speeds are probably a tenth low.", "longitudinal_and_transverse_speeds_km_per_s": [5.09, 2.77], "at_300_k_w_per_m_k": 0.94, "at_high_temperature_w_per_m_k": 1.1}, "thermodynamics": {"method": "Our harmonic sums over the same r²SCAN+rVV10 modes of our DFT code, at constant volume.", "known_error": "They weren't checked against measurements. They leave out anharmonicity, expansion, the glass transition and the configurational entropy.", "heat_capacity_j_per_g_k": {"100 K": 0.181, "150 K": 0.278, "200 K": 0.352, "250 K": 0.407, "300 K": 0.447, "400 K": 0.498, "500 K": 0.527, "600 K": 0.544}, "vibrational_entropy_at_300_k_j_per_k_and_mole_of_atoms": 19.6, "zero_point_energy_mev_per_atom": 67.9}, "vibrations": {"method": "Our sums over the same harmonic r²SCAN+rVV10 modes and Allen–Feldman diffusivities of our DFT code, with the cells pooled. A participation ratio is 1 where all atoms share a mode's energy equally.", "known_error": "They weren't checked against measurements. In four cells of various glasses, VASP's wavenumbers agreed within about 5 cm⁻¹ (root mean square). So small a cell describes the lowest band poorly, and overstates a localised mode's participation ratio.", "columns": ["per cent of the modes", "their mean diffusivity in mm²/s", "per cent of the conductivity at 300 K", "their mean participation ratio at Γ", "per cent of the infrared intensity at Γ, by the Born charges of every cell"], "by_wavenumber_per_cm": {"0 to 50": [1.5, 0.933, 5.2, 0.17, 0.1], "50 to 100": [6.7, 0.524, 12.6, 0.25, 0.9], "100 to 150": [8.7, 0.429, 13.2, 0.32, 1.8], "150 to 200": [9.4, 0.386, 12.6, 0.39, 3.8], "200 to 250": [9.3, 0.356, 11.1, 0.41, 7.0], "250 to 300": [8.9, 0.329, 9.3, 0.42, 9.8], "300 to 350": [7.8, 0.298, 7.0, 0.42, 11.9], "350 to 400": [7.7, 0.298, 6.4, 0.39, 12.6], "400 to 450": [7.2, 0.289, 5.5, 0.37, 10.4], "450 to 500": [6.5, 0.274, 4.3, 0.32, 11.1], "500 to 550": [5.5, 0.268, 3.3, 0.28, 6.9], "550 to 600": [4.8, 0.285, 2.7, 0.25, 6.7], "600 to 650": [3.9, 0.295, 2.1, 0.26, 6.1], "650 to 700": [3.1, 0.338, 1.7, 0.28, 4.1], "700 to 750": [3.3, 0.315, 1.5, 0.23, 3.0], "750 to 800": [2.9, 0.242, 0.9, 0.18, 1.9], "800 to 850": [1.9, 0.148, 0.3, 0.11, 1.2], "850 to 900": [0.6, 0.096, 0.1, 0.05, 0.6], "900 to 950": [0.1, 0.042, 0.0, 0.03, 0.1]}}, "dielectric_response": {"method": "Perturbation theory in r²SCAN+rVV10 by our DFT code, on a shifted 2×2×2 mesh, with the ions' part from the harmonic modes at Γ. One soft mode can dominate that part in a cell, so these are medians over every cell.", "known_error": "These weren't themselves checked against measurements. In 356 oxide cells both constants were a median 2% above those of a method in VASP, whose static constant erred by about 25% against measured oxides. That one was 1.6 to 1.8 times too high for five of nine films with much La or Zr, and only 0.4 to 0.6 of the four highest measured constants, those of Nb₂O₅, SrTa₂O₆, LaLuO₃ and a bismuth borate.", "electronic_dielectric_constant": 4.73, "static_dielectric_constant": 21.8, "mean_born_charges_e": {"Nb": 5.8, "O": -2.48, "Te": 4.39, "Ti": 4.73, "Zr": 5.25}}, "run_times": ["r²SCAN+rVV10 relaxation, perturbation theory with a field and Allen–Feldman sums in our DFT code, 6 runs (97 to 100 atoms): 533 to 629 s each on 16 vCPUs (AMD EPYC)."]}